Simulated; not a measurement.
{"material": "amorphous La₅₁Al₃₄Zr₁₅ oxynitride with 16% N", "nominal_atomic_percent": {"Al": 13.83, "La": 20.75, "N": 9.49, "O": 49.83, "Zr": 6.1}, "how_its_cells_were_made": "The learned potential PET-MAD-S 1.6 cooled 6 melts of about 98 atoms (starting temperature 3600 to 4300 K) at 79 to 95 K/ps, with its pressure corrected to DFT's, to 45% of their starting temperature, and then to 300 K in a few ps. VASP, in r²SCAN+rVV10 without spin, then relaxed each glass's atoms and volume at 0 K. Springs kept the hot anions from pairing. So fast a quench leaves more disorder than a real glass has, and the composition may really crystallise or unmix.", "cell": "Number 6 of 6. One cell's values scatter about the glass's.", "atoms_in_the_cell": {"Al": 15, "La": 21, "N": 10, "O": 51, "Zr": 6}, "structure": {"method": "A learned potential's quench, last relaxed in r²SCAN+rVV10 by our DFT code.", "cubic_cell_side_angstrom": 11.555, "positions_angstrom": {"Al": [[7.11, 0.28, 8.52], [2.95, 11.53, 6.1], [6.11, 0.65, 11.28], [4.09, 0.47, 9.21], [6.96, 0.18, 2.1], [0.05, 0.54, 6.39], [2.1, 7.39, 9.63], [3.63, 4.85, 3.97], [8.7, 1.76, 0.91], [2.07, 10.24, 8.15], [2.99, 9.47, 3.37], [11.3, 9.3, 9.7], [2.28, 1.41, 0.02], [4.11, 5.44, 8.67], [4.39, 3.01, 10.39]], "La": [[1.71, 3.63, 7.22], [0.1, 9.14, 5.08], [10.04, 6.74, 7.42], [5.26, 2.6, 6.51], [8.48, 5.92, 0.8], [5.77, 9.85, 4.75], [4.22, 9.72, 0.47], [10.55, 0.81, 9.51], [2.18, 2.02, 3.73], [11.45, 5.17, 4.43], [5.5, 3.31, 1.88], [0.14, 11.09, 1.36], [9.57, 0.65, 4.06], [0.46, 7.6, 1.3], [8.91, 8.31, 3.32], [2.84, 7.0, 6.15], [9.12, 3.25, 6.89], [8.27, 9.32, 11.19], [6.52, 6.3, 6.1], [11.37, 3.41, 0.97], [5.27, 9.18, 8.3]], "N": [[9.92, 11.42, 6.41], [2.18, 4.77, 5.15], [3.94, 5.43, 2.1], [5.75, 11.35, 9.71], [9.13, 2.84, 11.05], [5.99, 2.48, 11.09], [5.36, 11.53, 1.31], [7.38, 2.07, 8.23], [3.66, 11.07, 7.72], [6.87, 5.13, 2.57]], "O": [[9.4, 8.6, 5.69], [3.43, 10.88, 4.48], [3.07, 7.27, 11.13], [3.13, 3.0, 0.12], [11.18, 7.3, 3.41], [9.59, 2.91, 4.67], [2.96, 1.72, 6.03], [10.55, 10.18, 3.15], [10.31, 8.95, 8.31], [10.19, 1.32, 1.74], [0.61, 1.62, 10.99], [0.45, 7.22, 6.31], [10.54, 10.24, 11.0], [2.66, 8.6, 8.48], [2.21, 8.39, 4.44], [4.89, 8.4, 6.17], [7.02, 7.76, 1.5], [7.6, 10.74, 3.38], [2.06, 9.57, 1.85], [3.16, 0.16, 10.72], [4.3, 4.75, 10.24], [1.07, 5.43, 0.56], [9.72, 4.69, 2.38], [1.92, 0.97, 1.66], [7.63, 7.87, 7.66], [4.35, 3.19, 3.9], [0.54, 7.86, 10.24], [7.57, 1.92, 2.37], [7.84, 0.24, 0.45], [9.78, 7.99, 1.13], [6.77, 7.79, 4.24], [11.09, 4.57, 6.93], [4.3, 4.45, 7.25], [8.04, 5.0, 8.28], [2.39, 5.91, 8.65], [0.1, 1.8, 7.62], [3.92, 2.21, 8.92], [6.29, 8.37, 10.32], [4.54, 8.83, 2.76], [7.01, 3.75, 5.5], [5.27, 6.67, 8.33], [0.37, 0.89, 4.7], [0.78, 3.56, 2.92], [8.89, 5.71, 5.13], [6.86, 10.77, 7.0], [0.77, 10.63, 9.2], [4.69, 6.1, 4.6], [6.96, 5.19, 10.77], [8.85, 7.24, 10.22], [8.53, 10.92, 9.1], [1.34, 10.79, 6.56]], "Zr": [[8.85, 9.89, 7.2], [7.52, 3.37, 9.91], [5.65, 6.84, 2.74], [8.28, 4.28, 3.86], [7.14, 6.69, 9.4], [3.03, 5.36, 0.32]]}}, "density": {"method": "The volume that VASP's r²SCAN+rVV10 gave after the learned potential's quench.", "known_error": "It was 4% from the measured density (root mean square) in 45 oxide glasses and dense films.", "g_per_cm3": 5.19}, "thermal_conductivity": {"method": "Calculated by the harmonic theory of Allen and Feldman, in r²SCAN+rVV10 without spin, by our plane-wave PAW DFT code. That relaxed the cell's atoms again at its volume, to 0.003 eV/Å, and found its force constants by perturbation theory, at 500 eV and Γ. They were interpolated to 4×4×4 wavevectors, with the long-ranged forces of the Born charges. A mode's diffusivity sums its couplings to the others by the heat flux, and we gave that sum's delta function a Gaussian's standard deviation of 1 meV, which is four spacings of the lower half of the modes. The modes have Bose–Einstein statistics, and the structure is frozen at every temperature. Anharmonicity, the long free paths of sound waves, any electrons' heat and a film's interfaces are left out.", "known_error": "It usually reads low, and it failed its check on films. For about 55 bulk oxide glasses at room temperature, it gave a median 0.8 of the measured value, and 0.65 to 1.1 for eight in ten. About a quarter of those were measured as diffusivities, which we multiplied by our own heat capacities. For 19 oxide and nitride films the median was 0.8 too, but that range was 0.5 to 1.6, and it predicted the changes between one laboratory's films no better than assuming none. In–Zn and In–Ga–Zn oxides read 0.45 to 0.75, and no oxide of Hf or Zr could be checked. Other temperatures are nearly unchecked, and the cold values can be much lower still, as Si₃N₄'s was at 100 K.", "at_300_k_w_per_m_k": 0.74, "along_x_y_and_z_at_300_k_w_per_m_k": [0.738, 0.761, 0.721], "by_temperature_w_per_m_k": {"100 K": 0.383, "150 K": 0.524, "200 K": 0.623, "250 K": 0.692, "300 K": 0.74, "400 K": 0.799, "500 K": 0.831, "600 K": 0.851}}, "dielectric_response": {"method": "Perturbation theory in r²SCAN+rVV10 by our DFT code, on a shifted 2×2×2 mesh, with the ions' part from the harmonic modes at Γ. One soft mode can dominate that part in a cell.", "known_error": "These weren't themselves checked against measurements. In 356 oxide cells both constants were a median 2% above those of a method in VASP, whose static constant erred by about 25% against measured oxides. That one was 1.6 to 1.8 times too high for five of nine films with much La or Zr, and only 0.4 to 0.6 of the four highest measured constants, those of Nb₂O₅, SrTa₂O₆, LaLuO₃ and a bismuth borate.", "electronic_dielectric_constant": 4.14, "static_dielectric_constant": 19.9, "mean_born_charges_e": {"Al": 2.6, "La": 4.03, "N": -2.76, "O": -2.41, "Zr": 4.47}}, "run_times": ["r²SCAN+rVV10 relaxation, perturbation theory with a field and Allen–Feldman sums in our DFT code (103 atoms): 602 s on 16 vCPUs (AMD EPYC)."]}